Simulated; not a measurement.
{"formula": "Sr3Mn2O8", "space_group": "R-3m", "property": "lattice thermal conductivity", "of": {"temperature_K": 300}, "method": {"name": "harmonic phonons by finite displacements in r²SCAN+U", "program": "Our DFT code for the forces and phonopy 4.13 for the interpolation, with our own scripts for the force constants and sums", "known_error": "In our tests of r²SCAN, 11 of 136 crystals with a measured structure had an imaginary mode, and in 7 crystals whose lowest mode was at 20i to 73i cm⁻¹, VASP's lay within 9 cm⁻¹ of it."}, "notes": ["Its magnetic state has less symmetry than its space group, as has any distortion that comes with it, which can split modes, and where it makes two kinds of one named point, the softer is listed.", "Wavevectors q are in the reciprocal axes of the conventional cell.", "The remaining notes are on the crystal's structure and ground state.", "In our tests on oxides, the gap in r²SCAN with a U missed measured ones by 0.5 eV on average, and was about as often too wide as too narrow.", "r²SCAN+U can choose the wrong magnetic order, or give one to a crystal that really has none."], "caution": "Some of these results are doubtful; see the notes after them.", "structure": {"cell": {"a": 5.523, "c": 20.246}, "sites": [["Sr", "3a", 0, 0, 0], ["Sr", "6c", 0, 0, 0.2044], ["Mn", "6c", 0, 0, 0.4062], ["O", "6c", 0, 0, 0.3238], ["O", "18h", 0.1661, 0.8339, 0.5651]], "relaxed_in": "r²SCAN+U (U = 1.7 eV on Mn)", "starting_structure": "a guess, made by putting other elements into another crystal's structure, and relaxing or resizing it with learned potentials"}, "values": {"conductivity_W_per_m_K": null}, "ground_state": {"method": "r²SCAN+U", "program": "our DFT code", "energy_above_hull_meV_per_atom": 30, "magnetic_order": "antiferromagnetic"}, "notes_on_the_results": {"notes": ["No conductivity was calculated, since the Boltzmann equation needs every phonon to be real.", "There are imaginary modes at 2 of the 6 wavevectors that were calculated. The lowest calculated mode is 59i cm⁻¹ at q = (0, 0, 3/2). It has 60% of its kinetic energy on O and 37% on Sr, and moves the atoms mostly perpendicular to c. O moves furthest. So the crystal would distort at 0 K, unless zero-point motion prevents it. Heat can make such a structure stable, which harmonic phonons can't show."]}, "run_times": {"this_property": ["Our DFT code, r²SCAN+U single point, 108 runs (spin-polarised): from 14 s (26 atoms, 72 k-points) to 2.4 min (52 atoms, 36 k-points) on 16 vCPUs, summing to 2.1 h.", "Our DFT code, PBEsol+U single point, 2 runs (26 atoms, 30 k-points, spin-polarised): 44 to 46 s each on 4 vCPUs (Intel Xeon).", "Our DFT code, PBEsol+U single point (26 atoms, 120 k-points, spin-polarised): 22 s on 16 vCPUs (Intel Xeon).", "Our DFT code, PBEsol+U search for the lowest filling of the orbitals (26 atoms, 9 k-points, spin-polarised, light settings): 24 s on 4 vCPUs (Intel Xeon).", "Our DFT code, PBEsol+U relaxation (26 atoms, 30 k-points, spin-polarised, 6 steps): 9 s on 16 vCPUs (AMD EPYC).", "Our DFT code, PBEsol+U single point with band energies, 2 runs (26 atoms, 120 k-points, spin-polarised): 47 s (bands at 23 k-points) and 50 s (bands at 79 k-points) on 16 vCPUs (Intel Xeon).", "Our DFT code, PBEsol+U DFPT permittivity and Born charges with their ground state (26 atoms, 50 k-points, further k-points of its own for the field's response, spin-polarised): 87 s on 16 vCPUs (Intel Xeon).", "phonopy, phonon spectrum and thermal properties from given force constants (13 atoms): 6 s on 4 vCPUs (AMD EPYC).", "phonopy, phonon density of states from given force constants (13 atoms): 3 s on 4 vCPUs (AMD EPYC).", "Together these used 35 vCPU-hours."]}}